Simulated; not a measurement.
{"formula": "Nb3MoMn2", "space_group": "P4/mmm", "property": "relaxed structure and formation energy", "method": {"name": "r²SCAN", "program": "dft", "known_error": "On magnetic metals in our tests, it missed measured formation enthalpies by 0.08 eV per atom and volumes by 2% on average. Its competing phases and elements may have used any of our builds. Put on one zero, their energies agreed within 0.13 meV per atom in nine of ten, but about one magnetic run in fifty ended in another state."}, "notes": ["A learned potential took the relaxation's first steps, and DFT finished it. No distortion of lower symmetry was looked for, except any that an order of spins or orbitals brings, so the crystal may be unstable against one.", "The hull is built from a list of measured and predicted phases of these elements, in the same method. Most of those were relaxed by a learned potential and then loosely by DFT, which in a few left the potential's cell as it was.", "In our tests the cohesive energies of 22 transition metals missed by 0.4 eV per atom on average, and a compound carries its elements' errors in proportion.", "The states at the Fermi level are averaged over about 0.1 eV.", "A label such as Nb1 counts that element's sites, in the structure's order.", "The formation energy is relative to bcc Nb, bcc Mo and antiferromagnetic δ-Mn (lower in r²SCAN than its usual form).", "Our list of phases has no other structure of this formula, so none was compared.", "r²SCAN can give a metal moments that are too large, or that the real one lacks, and can choose the wrong order."], "values": {"formation_energy_eV_per_atom": 0.013, "energy_above_hull_meV_per_atom": 82, "cohesive_energy_eV_per_atom": 5.22, "band_gap_eV": 0.0, "states_at_fermi_level_per_eV_per_atom": 0.57, "unenhanced_sommerfeld_coefficient_mJ_per_K2_per_mol_of_atoms": 1.34, "density_g_per_cm3": 8.46, "volume_Å3_per_atom": 15.84, "magnetic_order": "antiferromagnetic", "kind_of_order_is_decided_in_this_method": true, "net_moment_μB_per_formula_unit": 0.0, "dimensions_of_bonding": 3, "is_polar": false, "nearest_neighbours_Å": {"Nb–Mn": 2.71, "Nb–Mo": 2.74}, "neighbours": {"Nb1": "8 Mn at 2.71 Å and 6 Nb (2 at 3.12 and 4 at 3.18 Å)", "Nb2": "4 Mo at 2.74 Å, 4 Mn at 2.77 Å and 6 Nb (1 at 3.12, 1 at 3.14 and 4 at 3.18 Å)", "Mo": "8 Nb at 2.74 Å, 4 Mo at 3.18 Å and 2 Mn at 3.19 Å", "Mn": "8 Nb (4 at 2.71 and 4 at 2.77 Å), 5 Mn (1 at 3.00 and 4 at 3.18 Å) and 1 Mo at 3.19 Å"}, "lowest_mixture_of_other_formulas": [{"formula": "NbMn2", "space_group": "Ama2", "share_of_atoms": 0.5, "formation_energy_eV_per_atom": -0.037}, {"formula": "Nb2Mo", "space_group": "I4/mmm", "share_of_atoms": 0.5, "formation_energy_eV_per_atom": -0.1, "structure_is_from": "Alexandria"}], "energy_above_that_mixture_meV_per_atom": 82}, "structure": {"cell": {"a": 3.185, "c": 9.373}, "sites": [["Nb", "1a", 0, 0, 0], ["Nb", "2g", 0, 0, 0.3325], ["Mo", "1d", 0.5, 0.5, 0.5], ["Mn", "2h", 0.5, 0.5, 0.16]], "relaxed_in": "r²SCAN", "before_relaxation": {"source": "a calculated one from the Alexandria database", "space_group": "P4/mmm", "cell": {"a": 3.132, "c": 9.403}, "sites": [["Nb", "1a", 0, 0, 0], ["Nb", "2g", 0, 0, 0.3251], ["Mo", "1d", 0.5, 0.5, 0.5], ["Mn", "2h", 0.5, 0.5, 0.1608]]}}, "run_times": {"relaxation_and_ground_state": ["The learned potential PET-OMat, first guess at the structure, which DFT may not use (6 atoms): 9 s on 4 vCPUs (Intel Xeon).", "r²SCAN single point, 24 runs: from 6 s (6 atoms, 486 k-points, light settings) to 51 s (12 atoms, 324 k-points, spin-polarised, light settings) on 4 vCPUs (AMD EPYC), summing to 9.1 min.", "r²SCAN single point, 3 runs (12 atoms, spin-polarised): from 16 s (484 k-points) to 27 s (300 k-points, light settings) on 16 vCPUs (AMD EPYC), summing to 70 s.", "r²SCAN relaxation, 5 runs: from 10 s (6 atoms, 392 k-points, spin-polarised, 5 steps) to 29 s (12 atoms, 196 k-points, spin-polarised, 7 steps) on 16 vCPUs (AMD EPYC), summing to 70 s.", "r²SCAN single point, 7 runs (spin-polarised): from 20 s (6 atoms, 432 k-points, light settings) to 1.9 min (12 atoms, 216 k-points, light settings) on 4 vCPUs (AMD EPYC), summing to 6.3 min.", "r²SCAN single point with band energies (12 atoms, 484 k-points, bands at 151 k-points, spin-polarised): 29 s on 16 vCPUs (AMD EPYC).", "Together these used 1.8 vCPU-hours."]}}